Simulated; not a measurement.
{"formula": "Pt8Au", "space_group": "Immm", "property": "orbital make-up of the electronic states", "method": {"name": "r²SCAN, with Löwdin's projections of the states", "program": "our DFT code", "known_error": "In our tests on 61 crystals, our DFT code and VASP agreed within 0.05 eV on a centre and 1 point on a share nine times in ten, but another choice of orbitals often changes a share by 10 to 60% of itself, and typically moves a centre by 0.1 eV, or by 0.3 for an early metal's d and 0.7 for a metal's p."}, "notes": ["Our DFT code projects the states on free atoms' orbitals, made orthogonal by Löwdin's method, and our own script averages over energy, so counts and shares are approximate.", "A shell's centre is the mean energy of the middle 80% of its filled states, over all its element's atoms, and its marks are the means around their 10% and 90% points. Its count includes its share of the bonds, so a formally empty shell has one too.", "Energies are from the Fermi level, and states are counted down to −12 eV. A shell may have gaps between its marks, so its centre is a mean and needn't be a level. Weight in a distant band can pull a mark far out, and the centre too.", "Densities of states are of both spins, and are converged to about 5%, except beside narrow peaks and in dips. Those at the Fermi level are averaged over about 0.1 eV, so beside a steep edge they take in its tail.", "The rest of the states lies in shells that aren't named, such as most elements' outer s, or in no orbital, as between the atoms. Most metals' empty p shells aren't projected on, so their neighbours' counts and shares take in part of that weight.", "These states are calculated without spin–orbit coupling, which would split Au 5d and Pt 5d."], "structure": {"cell": {"a": 2.783, "b": 8.451, "c": 11.87}, "sites": [["Pt", "4g", 0, 0.3335, 0], ["Pt", "4i", 0, 0, 0.3336], ["Pt", "8l", 0, 0.3326, 0.3319], ["Au", "2a", 0, 0, 0]], "relaxed_in": "r²SCAN", "starting_structure": "a calculated one from the Alexandria database"}, "values": {"filled_shells": {"Pt 5d": {"electrons_per_atom": 8.9, "centre_eV": -3.26, "lower_mark_eV": -6.1, "upper_mark_eV": -0.6}, "Au 5d": {"electrons_per_atom": 9.7, "centre_eV": -4.42, "lower_mark_eV": -6.5, "upper_mark_eV": -1.5}}, "states_at_the_fermi_level_per_eV_per_atom": 1.52, "mean_states_per_eV_per_atom_in_ranges_from_the_fermi_level": {"−1.5 to 0 eV": 1.32, "−0.3 to 0 eV": 1.76, "0 to 0.3 eV": 1.2, "0 to 1.5 eV": 0.52}, "shares_at_the_fermi_level_percent": {"Pt 5d": 93, "Au 5d": 3, "the rest": 4}, "states_at_the_fermi_level_per_eV_per_atom_of_its_element": {"Pt 5d": 1.59, "Au 5d": 0.42}}, "ground_state": {"method": "r²SCAN", "program": "our DFT code", "energy_above_hull_meV_per_atom": 30, "magnetic_order": "none"}, "notes_on_the_results": {"notes": ["Within 1.5 eV of the Fermi level the density of states, per eV and atom and averaged over about 0.1 eV, is highest (1.86) at −0.20 eV. Within 1.5 eV of the Fermi level it is lowest (0.27) at +1.20 eV."]}, "run_times": {"this_property": ["Our DFT code, r²SCAN single point with density of states (9 atoms, 13×13×13 k-mesh, 25×25×25 k-mesh for the density of states): 2.0 min on 16 vCPUs (AMD EPYC)."]}}